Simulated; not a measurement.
{"formula": "SiSeS", "space_group": "P2_1/c", "property": "point defect", "of": {"defect": "Al on Si's site"}, "method": {"name": "r²SCAN+rVV10 supercell at one k-point, searched from several starting structures in PBEsol, corrected for its size, and set against HSE06's band edges", "program": "VASP 6.6.1, with our DFT code for the band edges and the permittivity, and pydefect 0.10.1 for the correction", "known_error": "Twenty-four acceptors' levels were 0.26 eV from measured ones on average, and mostly too deep, and localised holes were up to 0.8 eV too deep; formation energies were 0.5 eV off for Schottky and Frenkel pairs, nearly all in halides, and a like calculation of neutral oxygen vacancies was 0.8 eV off."}, "notes": ["Charges from +3 to −1 were calculated, in a supercell of 48 atoms whose images lie 10.8 Å apart. There, at one mean-value k-point, away from Γ, VASP relaxed 13 defect structures with PBEsol, and then, with r²SCAN+rVV10, the best at each charge that the defect held. A relaxation stops, often at its first step in the second functional, once it is predicted to gain under 4 meV more in the first or 8 meV in the second, and that gain is counted. One that runs out of steps may have up to 50 meV left. The size correction (after Kumagai and Oba) uses a static permittivity of 4.3 to 7.4 by axis.", "The remaining notes are on the crystal's structure and ground state.", "The gap in r²SCAN+rVV10 is typically 20 to 30% too narrow, by our tests."], "caution": "Some of these results are doubtful; see the notes after them.", "values": {"host_band_gap_eV": 3.69, "stable_charges": [1, 0, -1], "transition_levels": [{"charges": "+1/0", "above_valence_band_eV": null, "below_conduction_band_eV": null}, {"charges": "0/-1", "above_valence_band_eV": 1.08, "below_conduction_band_eV": 2.61, "kind": "hole localised at the defect"}], "formation_energy_with_fermi_level_at_valence_band_top_eV": {"+3": 1.02, "+1": 0.82, "0": 0.95, "-1": 2.03}, "formation_energy_with_fermi_level_in_mid_gap_eV": 0.18, "growth_for_these_energies": {"favours_the_defect": "most", "chemical_potentials_from_elements_at_0_K_eV": {"Al": -2.59, "Si": -1.51}, "in_equilibrium_with": ["the phases into which the crystal would decompose, in its place", "elemental Se", "solid SiSe₂ (structure by analogy)", "solid Al₂S₃ from the Materials Project"]}, "unpaired_electrons": {"+1": 0, "0": 1, "-1": 0}, "capture_of_a_carrier": {"charge_before": 0, "captures": "electron", "zero_phonon_line_eV": 2.62, "relaxation_energy_eV": 0.66, "mean_phonon_energy_meV": 33, "huang_rhys_factor": 19.7, "classical_barrier_to_nonradiative_capture_eV": 1.46, "emission_peak_if_radiative_eV": 1.96, "emission_width_at_300_K_eV": 0.46}}, "structure": {"cell": {"a": 6.657, "b": 7.685, "c": 6.173, "beta": 108.12}, "sites": [["Si", "4e", 0.1267, 0.1316, 0.1242], ["Se", "4e", 0.2684, 0.129, 0.5122], ["S", "4e", 0.2099, 0.6148, 0.5143]], "relaxed_in": "r²SCAN+rVV10", "starting_structure": "a calculated one, made by putting other elements into a structure from the Materials Project or the Crystallography Open Database and relaxing it with the learned potential PET-OMat"}, "ground_state": {"method": "r²SCAN+rVV10", "program": "our DFT code", "energy_above_hull_meV_per_atom": 5, "magnetic_order": "none"}, "notes_on_the_results": {"notes": ["Aligned by the mean electrostatic potential, HSE06's valence-band top lies 0.37 eV below r²SCAN+rVV10's, and its conduction-band bottom 0.25 eV above r²SCAN+rVV10's, whose gap is 3.07 eV with the supercell's settings. Unless it is said below, a deep level stays put while those edges move, so its depth changes by that edge's shift.", "The level (+1/0) isn't settled, since if the localised hole comes out too deep, it comes out too near the valence band. The crossing (+1/−1) doesn't depend on that, and lies 0.60 eV above the valence-band top. At the level (0/−1) the hole is localised on a pair of Se that were 4.05 Å apart. Its energy is taken from the orbital that it empties, in the distorted cell with that orbital filled, since r²SCAN would spread it out, and moves with the valence-band top from r²SCAN to HSE06.", "At a charge of −1, it has 2 S at 2.25 Å and 2 Se at 2.38 Å, where Si had 2 S at 2.14 Å and 2 Se at 2.28 Å. At a charge of +1, it has 2 S at 2.22 Å and 2 Se at 2.35 to 2.61 Å, where Si had 2 S at 2.14 Å and 2 Se at 2.28 Å, and lies 0.5 Å off the site, and 2 Se atoms have moved 0.8 Å off their sites. At a charge of 0 the defect has the localised hole. It is shared by two Se, which close from 4.05 to 3.25 Å and hold 52% and 32% of its orbital.", "At a charge of +3 it or the atoms near it can rearrange, but the best such structure that was found misses being stable by 0.20 eV where it comes nearest: it has 2 S at 2.26 Å and 2 Se at 2.34 to 2.59 Å, where Si had 2 S at 2.14 Å and 2 Se at 2.28 Å, and lies 0.5 Å off the site, and 4 Se atoms have moved 0.7 to 0.9 Å off their sites.", "These energies put the crystal 5 meV per atom above its competing phases of other formulas, which is within the functional's error, so it is taken as level with them, which narrows the chemical potentials' range or fixes them.", "At a charge of 0 the defect can capture an electron from the conduction-band bottom, which frees 2.62 eV. The atoms then move, by 6.4 amu^½ Å in mass-weighted distance, and give 0.66 eV to phonons, so the emission peaks at 1.96 eV. Of that relaxation, 0.08 eV is the correction for the cell's size, mostly for the ions' polarisation beyond it. The motion and its forces are only those within the cell. By the forces that set off that motion, the phonons' mean energy is 33 meV, and so the Huang–Rhys factor is 20. That makes the band 0.35 eV wide at half its height in the cold, and 0.46 eV at 300 K. The two states' parabolas cross 1.5 eV up, which is the classical barrier to capture without light. Any error in HSE06's gap passes into these energies. Stiff modes rule the phonons' mean energy, so the Huang–Rhys factor is a lower bound. The electron is taken from its band's edge, though by this method it first traps itself in this crystal, by perhaps 0.19 eV, which would lower the zero-phonon line by as much. In our tests in GaN, this method's emission peaks were 0.15 to 0.9 eV too low.", "By this method a hole also traps itself in the perfect crystal, by 0.28 eV, so no more than the rest of its depth binds it to the defect.", "These numbers aren't settled, and are only for information. Counted from the valence-band top, the runs put the level (+1/0) at 0.13 eV.", "With the Fermi level less than 1.66 eV below the conduction-band bottom its energy is below zero, so it would form until it had pushed the Fermi level back.", "The size correction reaches 1.8 eV, so the energy at a charge of +3 is less sure. This Al has no valence electron left to give once the defect's charge is −1, so at +1 the further holes are on the host's atoms, some of which may have formed a new bond. Only the nearest neighbours are listed, so longer bonds may be left out. HSE06 often makes so wide a gap too narrow, by a few tenths of an eV or, in the widest, by over 2 eV, so levels may lie further from one edge or both than is given, and one just inside the true gap may be missed. The edges' error also passes into the formation energies of charged states, and of those with a shallow or localised carrier."]}, "run_times": {"this_property": ["Our DFT code, r²SCAN single point, 2 runs (12 atoms): 4 s (36 k-points) and 11 s (144 k-points) on 4 vCPUs (AMD EPYC).", "Our DFT code, r²SCAN single point with band energies (12 atoms, 36 k-points, bands at 99 k-points): 10 s on 16 vCPUs (Intel Xeon).", "Our DFT code, r²SCAN single point with band energies, 3 runs (12 atoms): from 9 s (36 k-points, bands at 15 k-points) to 19 s (72 k-points, bands at 4 k-points) on 4 vCPUs, summing to 43 s.", "Our DFT code, HSE06 single point with band energies (12 atoms, 20 k-points, bands at 3 k-points): 81 s on 16 vCPUs (AMD EPYC).", "Our DFT code, r²SCAN DFPT Γ-point phonons, permittivity and Born charges with their ground state (12 atoms, 36 k-points, further k-points of its own for the field's response): 29 s on 16 vCPUs (AMD EPYC).", "pydefect, finite-size charge corrections, 21 runs: 2 to 6 s each on 4 vCPUs (AMD EPYC), summing to 72 s.", "Its runs, timed or not, include those on the perfect crystal, and any on an element, but not those behind its hull of competing phases."]}}